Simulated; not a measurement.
{"formula": "Ge8Te7Se", "space_group": "R3m", "property": "dielectric response", "method": {"name": "r²SCAN perturbation theory for the field, and r²SCAN+rVV10 finite displacements for the vibrations, at 0 K", "program": "dft", "known_error": "In our tests against measurements, in r²SCAN, electronic permittivities of main-group and closed-shell compounds were typically 4% too high (65 crystals), and static ones over 40 were from 6 to 130% too high, the largest worst (8, mostly measured at room temperature)."}, "notes": ["In our tests on crystals that have gaps under 1.5 eV and no Pb or Bi, the electronic permittivity was up to 40% off.", "The indices and the reflectance, at normal incidence, hold well below the gap and above the vibrations, and the polarisability is by Clausius and Mossotti's relation. A single permittivity is a mean over directions, and the single index and the reflectance follow from the mean electronic permittivity. The principal indices are listed lowest first, and the birefringence is their spread.", "Tensors have x along a and y in the plane of a and b, and a Born tensor is that of the atom at its site's listed position, with a row for each direction of the field. An element's sites are numbered in the structure's order.", "The listed frequencies are harmonic, at Γ and transverse, with each degenerate set given once. Stability away from Γ wasn't calculated.", "The static permittivity is for a cell that keeps its shape, so it leaves out any part from a piezoelectric strain.", "The values leave out spin–orbit coupling."], "caution": "Some of these results are doubtful; see the notes after them.", "values": {"static_permittivity": 80.1, "electronic_permittivity": 34.9, "ionic_permittivity": 45.2, "refractive_index": 5.91, "principal_refractive_indices": [5.458, 6.119, 6.119], "birefringence": 0.662, "reflectance_below_the_gap": 0.505, "electronic_polarisability_Å3_per_formula_unit": 93.9, "static_permittivity_tensor": [[101, 0, 0], [0, 101, 0], [0, 0, 39.1]], "electronic_permittivity_tensor": [[37.4, 0, 0], [0, 37.4, 0], [0, 0, 29.8]], "born_charges_e": [{"site": "Ge1", "mean": 4.77, "tensor": [[5.49, 0, 0], [0, 5.49, 0], [0, 0, 3.32]]}, {"site": "Ge2", "mean": 4.65, "tensor": [[5.38, 0, 0], [0, 5.38, 0], [0, 0, 3.18]]}, {"site": "Ge3", "mean": 4.61, "tensor": [[5.45, 0.12, -0.83], [0.12, 5.58, 0.48], [-0.88, 0.51, 2.8]]}, {"site": "Ge4", "mean": 4.34, "tensor": [[4.62, 0.67, -1.03], [0.67, 5.4, 0.59], [-0.87, 0.5, 2.99]]}, {"site": "Te1", "mean": -3.14, "tensor": [[-3.82, 0, 0], [0, -3.82, 0], [0, 0, -1.77]]}, {"site": "Te2", "mean": -4.81, "tensor": [[-5.42, -0.33, -0.19], [-0.33, -5.8, 0.11], [-0.13, 0.08, -3.21]]}, {"site": "Te3", "mean": -4.82, "tensor": [[-5.49, -0.06, 0.07], [-0.06, -5.56, -0.04], [0.05, -0.03, -3.41]]}, {"site": "Se", "mean": -4.24, "tensor": [[-5.23, 0, 0], [0, -5.23, 0], [0, 0, -2.26]]}], "infrared_active_frequencies_cm-1": [57, 59, 61, 62, 77, 80, 84, 84, 91, 93, 95, 99, 101, 107, 118, 119, 140, 142, 143, 144, 145, 157, 161, 182, 184, 191], "permittivity_that_each_adds": [0.46, 0.41, 0.01, 0.3, 1.55, 0.01, 0.15, 0.0, 0.0, 2.64, 26.1, 7.26, 0.0, 0.41, 0.86, 2.13, 0.07, 0.83, 0.2, 0.45, 0.02, 0.07, 1.17, 0.0, 0.01, 0.01], "other_optical_frequencies_cm-1": [56, 82, 93, 136], "highest_polar_longitudinal_frequency_cm-1": 191}, "structure": {"cell": {"a": 8.284, "c": 21.624}, "sites": [["Ge", "3a", 0, 0, 0], ["Ge", "3a", 0, 0, 0.4993], ["Ge", "9b", 0.1585, 0.8415, 0.8318], ["Ge", "9b", 0.1654, 0.8346, 0.334], ["Te", "3a", 0, 0, 0.2663], ["Te", "9b", 0.1665, 0.8335, 0.0991], ["Te", "9b", 0.1666, 0.8334, 0.5991], ["Se", "3a", 0, 0, 0.7716]], "relaxed_in": "r²SCAN+rVV10", "starting_structure": "an ordered model of a disordered alloy, made by putting other elements into a structure from the Materials Project or the Crystallography Open Database and relaxing it with the learned potential PET-OMat"}, "ground_state": {"method": "r²SCAN+rVV10", "program": "dft", "energy_above_hull_meV_per_atom": 37, "magnetic_order": "none"}, "notes_on_the_results": {"notes": ["The least direct gap is only 0.49 eV in r²SCAN, whose gaps are usually too narrow, so the electronic permittivity and the figures that follow from it may be too large. In our tests r²SCAN's ε∞ was 7% above measurement in GaAs, but 29% in Cu₂O, whose band edge has d states.", "Of the 45.2 that the ions add to the mean permittivity, 26.1 comes from the vibration at 95 cm⁻¹ (kinetic energy 50% Te and 50% Ge) and 7.26 from that at 99 cm⁻¹ (58% Ge and 40% Te). The lowest vibration that adds 0.1 or more is at 57 cm⁻¹ (51% Ge and 46% Te), and adds 0.46. The polar vibrations' mean frequency, weighted by what each adds and taken over inverse squares, is 95 cm⁻¹.", "The lowest optical vibration's kinetic energy is 51% Ge and 49% Te, and the highest one's 69% Ge, 17% Se and 14% Te.", "The remaining notes are on the crystal's structure and ground state.", "In r²SCAN+rVV10, a gap as narrow as this crystal's is often half the real one, or less."]}, "run_times": {"this_property": ["r²SCAN+rVV10 finite-difference Γ-point phonons with their ground state (16 atoms, 98 k-points): 5.4 min on 16 vCPUs (AMD EPYC).", "r²SCAN DFPT permittivity and Born charges with their ground state (16 atoms, 98 k-points, 9×9×9 k-mesh for the density and further k-points of its own for the field's response): 27 s on one H100 GPU.", "Together these used 87 vCPU-minutes and 27 s of an H100."]}}